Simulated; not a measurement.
{"formula": "CrRhAl2", "space_group": "Fm-3m", "property": "orbital make-up of the electronic states", "method": {"name": "r²SCAN, with Löwdin's projections of the states", "program": "our DFT code", "known_error": "In our tests on 61 crystals, our DFT code and VASP agreed within 0.05 eV on a centre and 1 point on a share nine times in ten, but another choice of orbitals often changes a share by 10 to 60% of itself, and typically moves a centre by 0.1 eV, or by 0.3 for an early metal's d and 0.7 for a metal's p."}, "notes": ["Our DFT code projects the states on free atoms' orbitals, made orthogonal by Löwdin's method, and our own script averages over energy, so counts and shares are approximate.", "A shell's centre is the mean energy of the middle 80% of its filled states, over all its element's atoms, and its marks are the means around their 10% and 90% points. Its count includes its share of the bonds, so a formally empty shell has one too.", "Energies are from the Fermi level, and states are counted down to −12 eV, or −17 for Cr 3d and Al 3p. A shell may have gaps between its marks, so its centre is a mean and needn't be a level. Weight in a distant band can pull a mark far out, and the centre too.", "Densities of states are of both spins, and are converged to about 5%, except beside narrow peaks and in dips. Those at the Fermi level are averaged over about 0.1 eV, so beside a steep edge they take in its tail.", "The rest of the states lies in shells that aren't named, such as most elements' outer s, or in no orbital, as between the atoms. Most metals' empty p shells aren't projected on, so their neighbours' counts and shares take in part of that weight.", "The remaining notes are on the crystal's structure and ground state.", "r²SCAN puts the magnetic metals Cr, Fe and Co too low in energy beside many of their compounds, so one that has been made can seem unstable, most of all where that element is among its competing phases.", "r²SCAN can give a metal moments that are too large, or that the real one lacks, and can choose the wrong order."], "structure": {"cell": {"a": 6.03}, "sites": [["Cr", "4a", 0, 0, 0], ["Rh", "4b", 0.5, 0.5, 0.5], ["Al", "8c", 0.25, 0.25, 0.25]], "relaxed_in": "r²SCAN", "starting_structure": "a calculated one from the Alexandria database"}, "values": {"filled_shells": {"Cr 3d": {"electrons_per_atom": 5.2, "centre_eV": -2.81, "lower_mark_eV": -5.3, "upper_mark_eV": -1.4}, "Rh 4d": {"electrons_per_atom": 8.5, "centre_eV": -3.65, "lower_mark_eV": -5.7, "upper_mark_eV": -1.9}, "Al 3p": {"electrons_per_atom": 2.2, "centre_eV": -4.45, "lower_mark_eV": -8.0, "upper_mark_eV": -1.6}}, "states_at_the_fermi_level_per_eV_per_atom": 0.32, "mean_states_per_eV_per_atom_in_ranges_from_the_fermi_level": {"−1.5 to 0 eV": 0.23, "−0.3 to 0 eV": 0.21, "0 to 0.3 eV": 0.47, "0 to 1.5 eV": 0.71}, "shares_at_the_fermi_level_percent": {"Cr 3d": 41, "Rh 4d": 31, "Al 3p": 21, "the rest": 7}, "states_at_the_fermi_level_per_eV_per_atom_of_its_element": {"Cr 3d": 0.52, "Rh 4d": 0.39, "Al 3p": 0.13}}, "ground_state": {"method": "r²SCAN", "program": "our DFT code", "energy_above_hull_meV_per_atom": 26, "magnetic_order": "ferromagnetic"}, "notes_on_the_results": {"notes": ["Within 1.5 eV of the Fermi level the density of states, per eV and atom and averaged over about 0.1 eV, is highest (1.25) at +0.65 eV. It stays above half of that from +0.53 to +1.38 eV. Within 1.5 eV of the Fermi level it is lowest (0.17) at −0.50 eV."]}, "run_times": {"this_property": ["Our DFT code, r²SCAN single point with density of states (4 atoms, 10×10×10 k-mesh, 19×19×19 k-mesh for the density of states, spin-polarised): 14 s on 4 vCPUs (AMD EPYC)."]}}